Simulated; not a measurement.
{"film": "amorphous In–Zn oxide (In:Zn = 1:2)", "defect": "one added H", "method": "Plane-wave PAW DFT in VASP 6.6.1, with the potentials In_d, Ga_d_GW, Zn, O and H, at 450 eV, in a periodic amorphous cell of about 72 metal atoms, made self-consistent at the one k-point (¼, ¼, ¼). Each run begins with a rough one in PBEsol, which in a charged cell gives a BRMIX warning, as it starts from neutral atoms. Every run is a single point at a structure that r²SCAN relaxed in our DFT code, in a cell that a learned potential had quenched. A defect's structure is a minimum from a search about one site. It needn't be the lowest there, nor its charge the stable one. The cell has one defect for about 100 O, and a uniform background cancels any charge. Its O are matched to the perfect film's by the least movement, which also names any vacant site, and a distance from the defect is from the nearest of that site and its H. r²SCAN and LAK are meta-GGAs, and HSE06 is a screened hybrid. A quadrupole coupling, as NMR sees it, is C_Q = eQV_zz/h, where V_zz is the largest principal value in size of the electric field gradient at the nucleus, with the atoms at rest and no spin. η is that tensor's asymmetry, from 0 to 1, and near 1 the sign of C_Q means little. Q is 2.85783 for ²H, −25.58 for ¹⁷O, 772 for ¹¹⁵In, 107 for ⁷¹Ga and 122 for ⁶⁷Zn, in mb (Pyykkö, Mol. Phys. 116, 1328, 2018), the last good to 8%. The cores are frozen, so their polarisation is left out. The atoms described are any H, any hydroxyl's O, the nearest metal to any H on metal and, where electrons are trapped, the nearby metal or pair of metals whose spheres gain most s electrons in r²SCAN. Beside an H, those must also match the metals that hold the electrons in our DFT code. If that leaves no O or no metal, the most changed one is added, which is that within 4 Å whose 1s level the defect moves most, up or down. In, Ga and Zn count as bonded to O within 2.65, 2.35 and 2.5 Å, and to H within 2.45, 2.2 and 2.25, and H to O within 1.3.", "film's_making": "The film is modelled by 7 cubic, periodic and stoichiometric cells of 156 atoms, with no surface and no hydrogen of their own. A learned potential cooled each from a melt, at 10 K/ps from 1,900 to 700 K, at no pressure. 1 more of this film's cells was dropped for beginning to crystallise. r²SCAN relaxed the cells to zero pressure, though a cube keeps a shear stress of about 1 GPa, and aged them: it put a vacancy (neutral, and +2) or a proton at each O, or a hydride beside each metal atom, relaxed, undid that and relaxed again, and kept any form that was over 0.04 eV lower with no O–O or metal–metal bond. A wider search can still find lower ones. A sputtered or ALD film isn't made so, and its structure may differ.", "known_errors": "Against PySCF's r²SCAN with all electrons in 11 small molecules, the gradients at In, Ga and Zn were on average 10 to 12% too small with the usual potentials, and 2 to 4% with semicore ones, which free the next s and p shells. With either they were about 4% too small at O, and 3% too large at H. In four cells of amorphous InGaZnO₄, semicore potentials raised In's by 10%, Ga's by 9% and Zn's by 4%. No value here is corrected for that. In five defects' cells with the usual potentials, a cutoff of 600 eV or four k-points moved an element's in r²SCAN by under 1% on average. No larger cell was tried, and no second code has repeated a film.", "lab_check": "Against seven measured couplings of Zn, Ga and O in crystalline oxides and hydroxides, r²SCAN's median miss was 20%, which misses our bar of 15%, LAK's 20% and HSE06's 18%. r²SCAN's were 20 to 26% too small at three Ga, 43% at the one Zn, and up to 17% too large at three O. With semicore potentials, which we tried afterwards, its median miss was 18%. We found none at In or H, or in a film.", "series": "Quadrupole couplings: added H atoms in amorphous In–Zn oxide (In:Zn = 1:2)", "cell": {"name": "cell 7, site 108", "atoms_with_no_defect": "In24 Zn48 O84", "side_Å": 12.44, "film's_density_g/cm³": 6.17}, "charge": "−1", "hydrogen_is": "a hydroxyl", "atoms_within_4_Å_of_the_defect_or_described_below,_by_their_numbers_in_this_cell,_xyz_in_Å": "H 156: 0.00 0.00 0.00; O 82: 0.71 0.59 0.28; Zn 30: 0.25 2.57 0.60; In 20: 1.99 -0.28 1.76; O 128: -1.38 -0.65 -2.27; Zn 48: -2.22 -1.48 -0.75; O 108: -2.45 1.51 -0.15; O 129: 0.68 -1.84 2.18; O 112: 0.62 -2.62 -1.21; Zn 68: -1.99 1.21 -1.99; Zn 44: 2.31 -1.73 -1.04; O 114: -2.40 -1.76 1.20; Zn 62: -2.30 1.32 1.87; Zn 46: -1.17 -1.51 2.72; Zn 60: 0.53 -3.21 0.80; Zn 43: 0.07 -1.85 -3.01; O 141: -0.75 2.66 2.27; O 104: 3.29 -0.11 -1.40; O 118: 2.11 2.99 0.39; O 89: -1.58 0.26 3.33; O 88: 1.31 2.88 -2.17; O 132: 3.44 -1.68 0.71; Zn 51: 0.58 1.69 -3.52; O 137: 1.11 -0.27 -3.78; In 8: 3.09 2.12 -1.32; In 15: 5.83 3.15 -0.78", "about_this_form": ["In r²SCAN this form's highest filled level lies over the conduction edge or within 0.3 eV of it, so in a larger cell the band may take its electrons.", "The perfect film here is a lower form of the cell, to which the search for this defect led.", "Its H is bonded as at charge +1, and metals nearby trap the two further electrons. Except in Ga-rich films with no In, such forms nearly always lie over their site's form at +1 in HSE06, even with the Fermi level at the conduction edge.", "The film doesn't go back once this defect is undone, so its changes include a lasting rearrangement."], "nuclei": [{"nucleus": "²H of atom 156", "is": "a hydroxyl's H", "neighbours_(and_how_many_O_each_metal_has)": "nearest O at 0.965 and 2.73 Å; its O has Zn at 2.05 Å (4 O), In at 2.14 Å (5 O)", "C_Q_MHz": {"r²SCAN": 0.31, "LAK": 0.312, "HSE06": 0.312}, "η": {"r²SCAN": 0.06, "LAK": 0.06, "HSE06": 0.05}}, {"nucleus": "¹⁷O of atom 82", "is": "a hydroxyl's O", "neighbours_(and_how_many_O_each_metal_has)": "Zn at 2.05 Å (4 O), In at 2.14 Å (5 O); H at 0.965 Å", "from_the_defect_Å": 0.97, "in_the_perfect_film": "Zn at 1.94 Å (4 O), In at 2.11 Å (5 O), In at 2.12 Å (5 O)", "moved_from_there_Å": 0.54, "in_the_perfect_film_in_r²SCAN": {"C_Q_MHz": 4.65, "η": 0.3}, "C_Q_MHz": {"r²SCAN": -6.97, "LAK": -7.18, "HSE06": -7.06}, "η": {"r²SCAN": 0.85, "LAK": 0.75, "HSE06": 0.88}}, {"nucleus": "¹¹⁵In of atom 8", "is": "a metal with a share of the trapped electrons", "neighbours": "O at 2.11, 2.16, 2.24 and 2.26 Å; nearest metal In at 2.98 Å", "from_the_defect_Å": 3.97, "in_the_perfect_film": "O at 2.05, 2.10, 2.12, 2.12 and 2.23 Å; nearest metal Zn at 3.02 Å", "moved_from_there_Å": 0.72, "s_electrons_gained_in_r²SCAN": 0.11, "in_the_perfect_film_in_r²SCAN": {"C_Q_MHz": -129, "η": 0.83}, "C_Q_MHz": {"r²SCAN": 277, "LAK": 279, "HSE06": 293}, "η": {"r²SCAN": 0.46, "LAK": 0.55, "HSE06": 0.49}}, {"nucleus": "¹¹⁵In of atom 15", "is": "a metal with a share of the trapped electrons", "neighbours": "O at 2.19, 2.20, 2.21, 2.26 and 2.28 Å; nearest metal Zn at 2.82 Å", "from_the_defect_Å": 6.67, "in_the_perfect_film": "O at 2.15, 2.15, 2.16, 2.20, 2.25 and 2.26 Å; nearest metal Zn at 2.92 Å", "moved_from_there_Å": 0.08, "s_electrons_gained_in_r²SCAN": 0.1, "in_the_perfect_film_in_r²SCAN": {"C_Q_MHz": 87, "η": 0.82}, "C_Q_MHz": {"r²SCAN": -119, "LAK": -137, "HSE06": -133}, "η": {"r²SCAN": 0.61, "LAK": 0.52, "HSE06": 0.57}}], "other_atoms_within_4_Å": {"columns": "the atom (and its neighbours), its distance from the defect in Å, C_Q in MHz in the perfect film in r²SCAN, the same here in r²SCAN, LAK and HSE06, and η here in r²SCAN", "rows": ["Zn 30 (4 O) 2.65 20.9 22.4 22.8 22.6 0.91", "In 20 (5 O) 2.67 358 355 350 376 0.77", "O 128 (InZn3) 2.73 4.04 3.19 3.01 3.30 0.37", "Zn 48 (4 O) 2.77 -19.2 -21.5 -21.7 -22.7 0.32", "O 108 (Zn4) 2.88 1.89 -3.76 -3.57 -3.87 0.40", "O 129 (InZn3) 2.93 2.09 2.00 1.86 2.11 0.23", "O 112 (InZn3, was InZn4) 2.95 2.01 3.44 3.33 3.43 0.45", "Zn 68 (4 O) 3.06 21.3 20.5 21.1 21.0 0.42", "Zn 44 (4 O) 3.07 -28.6 -27.4 -27.8 -28.9 0.87", "O 114 (InZn3) 3.21 -2.04 -1.71 -1.70 -1.65 0.80", "Zn 62 (4 O, was 5 O) 3.25 23.6 34.2 35.0 34.7 0.31", "Zn 46 (4 O) 3.32 15.3 -10.4 -10.6 -10.7 0.94", "Zn 60 (4 O) 3.36 25.3 17.2 17.5 17.6 0.20", "Zn 43 (4 O, was 5 O) 3.53 11.6 -9.5 -9.8 -9.9 0.17", "O 141 (Zn4) 3.57 1.98 -2.65 -2.53 -2.70 0.93", "O 104 (In2Zn2) 3.58 2.27 3.37 3.22 3.50 0.63", "O 118 (InZn3, was In2Zn2) 3.69 2.57 -2.40 -2.20 -2.35 0.72", "O 89 (InZn3) 3.69 3.28 2.63 2.60 2.70 0.75", "O 88 (In2Zn2) 3.83 -2.33 2.88 2.77 2.97 0.31", "O 132 (In2Zn3) 3.89 -2.38 -2.25 -2.18 -2.35 0.88", "Zn 51 (4 O) 3.94 -12.6 -13.1 -13.4 -13.7 0.20", "O 137 (InZn3) 3.95 2.43 -1.94 -1.87 -2.00 0.58"]}, "run_times": ["r²SCAN ground state, with core levels and field gradients, in VASP, 2 runs (156 to 157 atoms): 421 to 519 s each on 16 vCPUs (AMD EPYC, Intel Xeon).", "LAK ground state, with core levels and field gradients, in VASP (157 atoms): 561 s on 16 vCPUs (AMD EPYC).", "HSE06 ground state, with core levels and field gradients, in VASP (157 atoms): 2,027 s on 16 vCPUs (AMD EPYC)."]}